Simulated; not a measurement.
{"formula": "Ca4MgRh", "space_group": "C2/c", "property": "surface energy and work function", "of": {"face": "(1 1 0)", "termination": "Mg, with Ca at 0.16 Å beneath it as cut"}, "method": {"name": "r²SCAN on a slab", "program": "dft", "known_error": "In our r²SCAN tests, work functions were 0.2 eV too low on average and up to 0.7 (37 faces of 16 crystals), and five elements' mean surface energies within 21% of measurement; compounds' are untested."}, "notes": ["The surface stress is rough: in our test on one face of a metal, it went from 0.8 to 1.9 N/m with the mesh and the thickness.", "The cut breaks 15.6 Ca–Mg (3.41 to 3.82 Å) and 3.9 Ca–Ca (3.96 Å) bonds per nm², for the two new faces together.", "The slab is bare and stoichiometric. A learned potential (PET-OMat) chose its cut and starting positions, from which r²SCAN relaxed it. A reconstruction may have been missed, and no other thickness was tried."], "values": {"surface_energy_J_per_m2": 0.52, "work_function_eV": 3.05, "tensile_surface_stress_averaged_over_directions_N_per_m": 0.3, "outer_atoms_move_out_from_slab_middle_A": {"Mg": 0.12}}, "structure": {"cell": {"a": 9.296, "b": 13.614, "c": 6.317, "beta": 109.39}, "sites": [["Ca", "8f", 0.1049, 0.1632, 0.0543], ["Ca", "8f", 0.2255, 0.4211, 0.3679], ["Mg", "4e", 0, 0.6252, 0.25], ["Rh", "4e", 0, 0.0006, 0.25]], "relaxed_in": "r²SCAN", "starting_structure": "a calculated one from the Alexandria database", "slab": {"atoms": 24, "thickness_A": 14.7, "surface_cell": {"a": 6.32, "b": 8.24, "gamma": 79.2}}}, "ground_state": {"method": "r²SCAN", "program": "dft", "energy_above_hull_meV_per_atom": 29, "magnetic_order": "none"}, "run_times": {"this_property": ["The learned potential PET-OMat, first guess at the structure, which DFT may not use (12 atoms): 12 s on 4 vCPUs (AMD EPYC).", "The learned potential PET-OMat, screening and relaxations of candidate slabs, 3 runs (at most 112 atoms): from 54 s (1 face) to 5.2 min (16 faces) on 16 vCPUs (AMD EPYC), summing to 7.0 min.", "r²SCAN relaxation in a fixed cell, 5 runs (24 atoms, cell with vacuum): from 39 s (24 k-points, 4 steps) to 2.0 min (25 k-points, 5 steps) on 16 vCPUs, summing to 6.0 min.", "r²SCAN single point, 8 runs: from 35 s (24 atoms, 49 k-points, cell with vacuum) to 91 s (24 atoms, 63 k-points, cell with vacuum) on 16 vCPUs, summing to 7.8 min.", "Together these used 5.6 vCPU-hours.", "These runs were for 5 cuts of its faces together."]}}